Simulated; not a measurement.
{"formula": "Fe6Co5Ir", "space_group": "Immm", "property": "Mössbauer parameters", "of": {"nucleus": "193Ir"}, "method": {"name": "r²SCAN", "program": "dft", "known_error": "These runs use the DFT code's usual PAW data, as the ground state did."}, "notes": ["The hyperfine field rests on the calculated magnetic order, leaves out its orbital and dipolar parts, which can be as large, and isn't given as a value. It has hardly been tested at this nucleus, and may be several times off.", "Spin–orbit coupling is left out, which can move the gradients at and beside Ir. In our tests it moved some heavy elements' by next to nothing, and Bi's in Bi₂Se₃ by over half.", "The gradients are those of the magnetic state, whose order, uneven filling of the orbitals or slight distortion can give a site a gradient or an asymmetry that the structure's symmetry forbids.", "The remaining notes are on the crystal's structure and ground state.", "r²SCAN puts the magnetic metals Cr, Fe and Co too low in energy beside many of their compounds, so one that has been made can seem unstable, most of all where that element is among its competing phases.", "The magnetic orders were compared without spin–orbit coupling, which is strong on Ir, and can change which is lowest.", "r²SCAN can give a metal moments that are too large, or that the real one lacks, and can choose the wrong order."], "values": {"sites": {"Ir": {"isomer_shift_mm_per_s": 0.91, "quadrupole_splitting_mm_per_s": 0.18, "Vzz_1e21_V_per_m2": 1.16, "asymmetry": 0.05, "Vzz_axis": "along a", "contact_hyperfine_field_T": null}}}, "structure": {"cell": {"a": 4.064, "b": 5.75, "c": 12.185}, "sites": [["Fe", "4g", 0, 0.2391, 0], ["Fe", "8l", 0, 0.2553, 0.3296], ["Co", "2b", 0, 0.5, 0.5], ["Co", "4i", 0, 0, 0.1675], ["Co", "4j", 0.5, 0, 0.3345], ["Ir", "2c", 0.5, 0.5, 0]], "relaxed_in": "r²SCAN", "starting_structure": "a calculated one from the Alexandria database"}, "ground_state": {"method": "r²SCAN", "program": "dft", "energy_above_hull_meV_per_atom": 8, "magnetic_order": "ferromagnetic"}, "notes_on_the_results": {"notes": ["The parameters are for atoms at rest. Velocities are for the γ ray of 73 keV. The splitting has the sign of eQVzz, for the ground level's tabulated quadrupole moment Q of +751 mb (Stone, IAEA, INDC(NDS)-0833, 2021).", "At Ir the calculation gives a contact hyperfine field of −117.6 T, counted as positive along the crystal's net spin moment.", "By Löwdin's projections in the DFT code, Ir's d orbitals hold 8.19 electrons, and dxy + dx²−y² − (dxz + dyz)/2 − dz² is 0.00, with z along the axis of Vzz. These counts move charge from anions to cations, so they compare only between sites with like neighbours, and to about 0.03 electron. A positive imbalance makes Vzz more positive, but uneven p orbitals, which aren't counted, often outweigh it.", "The isomer shift is against Ir metal, from the density at the nucleus by a straight line that is fitted to the measured shifts of 7 sites. So few sites make the known error itself unsure, and five of them are complex ions, which we calculated in salts of our own choice."]}, "run_times": {"this_property": ["r²SCAN single point with electric field gradients (12 atoms, 1,296 k-points, spin-polarised): 1.8 min on 16 vCPUs (Intel Xeon).", "r²SCAN single point with electric field gradients on a coarser k-mesh as a check (12 atoms, 576 k-points, spin-polarised): 4.5 min on 4 vCPUs (Intel Xeon).", "r²SCAN single point (12 atoms, 576 k-points, spin-polarised): 98 s on 16 vCPUs (Intel Xeon).", "Together these used 72 vCPU-minutes."]}}